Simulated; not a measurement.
{"molecule": "GeCl3(OEt)", "what": "The cross section and rate for the ionisation of trichloro(ethoxy)germane by electrons, with its polarisability, in the gas", "formula": "C2H5Cl3GeO", "ligands": {"OEt": "ethoxo"}, "about": "Each species is calculated as one molecule in vacuum, in its lowest form found. Molecules are chosen to fill series, and some have never been made.", "series": ["The ions of MCl3(OEt), in the gas", "The ions of GeCl3X, in the gas", "The ions of GeClₙ(OEt), in the gas", "The ions of GeCl₄₋ₙ(OEt)ₙ, in the gas"], "method": {"structure": "The lowest form found of the neutral, a singlet, from starts that the learned potential OrbMol-v2 proposed. It was relaxed in ωB97X-D3(BJ), in PySCF.", "cross_section": "The binary-encounter-Bethe (BEB) model of Kim and Rudd (Phys. Rev. A 50, 3954), a formula with no fitted constant, on the binding and kinetic energies of Hartree–Fock orbitals from PySCF 2.15.1. Those are in def2-TZVP. The level with the largest share (57%) of the orbital that ωB97X-D3(BJ)'s ion lacks is moved to ωB97M-V's vertical ionisation energy, as is any that lies above that, and the others keep Hartree–Fock's energies, which are often too deep. The rates depend strongly on those levels, so they're rougher than the peak. It's the total over all the ions that a collision gives, but leaves out excitation followed by autoionisation. Orbitals of like energies are listed together. Atoms beyond Ne have that basis uncontracted, and SBKJC core potentials, after Huo and Kim (Chem. Phys. Lett. 319, 576). Ionisation from those cores is left out.", "on_G₀W₀'s_levels": "The same sum, on ωB97X-D3(BJ)'s orbitals in that basis, with their binding energies from PySCF's G₀W₀ (density-fitted, by analytic continuation), and with no level moved. Each estimates a band of the photoelectron spectrum, without spin–orbit coupling, though beyond about 20 eV a real band often breaks up into satellites. Levels that DFT puts deeper than 40 eV only keep DFT's energies, and are marked so. A level's make-up is Löwdin's, in the free atoms' orbitals.", "dipole_and_polarisability": "ωB97M-V without its VV10 term, in PySCF, with all electrons in x2c-TZVPPall and diffuse functions. The polarisability is the electronic part alone, from the dipole in small static fields."}, "checks_against_measurements": ["On 13 measured peak cross sections of main-group molecules (etchants, CO2 and halides of Si, Ga, Ge and Sn), BEB on Hartree–Fock's levels is off by a mean of 1.54 Å² (20.6%), and it misses the limits that were set beforehand (20% in values, 50% in their differences, and 85% of those with the right sign). Its mean signed error is -9.8%, and its largest is 3.71 Å². Its differences between related molecules are 38% off, and 10 of the 11 that are clearly not zero have the right sign. On those 13, BEB on G₀W₀'s levels is off by 22.7%, and misses the limits too. On 7 more (alcohols, oxides of nitrogen and C2H2), which are too few to judge, the two are off by 12.5% and 20.6%, or 16.1% and 19.5% with a rough value for SiMe4.", "The rates, and the cross sections away from the peak, aren't checked.", "On 240 measured photoelectron bands up to 20 eV, of 50 small closed-shell molecules with no metal (matched in order), G₀W₀ is off by a mean of 0.24 eV (1.6%) and at most 1.0 eV, which passes the limit of 3% that was set beforehand. On 58 measured first bands of closed shells, many with heavy atoms, G₀W₀ is off by a mean of 0.15 eV (1.3%) and at most 0.5 eV, which passes the limit of 3% that was set beforehand. Radicals' aren't checked.", "On 16 measured polarisabilities (of hydrides, halides, three metallocenes and OsO4), ωB97M-V is off by a mean of 0.31 Å³ (3.6%), which passes the limit of 6% that was set beforehand, as do its trends. It had no case like this one, so this counts as unchecked."], "vertical_ionisation_energy_eV": {"ωB97M-V": 10.9, "PBE0-D3(BJ)": 10.68, "r²SCAN-D4": 10.39, "B2GP-PLYP-D3(BJ)": 11.06, "CCSD(T)": 11.11}, "Hartree–Fock_orbitals_[binding_eV,kinetic_eV,electrons]": [[12.7, 37.3, 2, "moved to the ionisation energy"], [12.8, 33.8, 2], [13.0, 25.0, 4], [13.1, 40.8, 2], [13.5, 23.8, 4], [13.9, 29.5, 2], [14.8, 30.2, 4], [15.1, 26.4, 2], [15.7, 25.6, 2], [16.6, 39.0, 2], [17.5, 30.6, 2], [18.3, 31.1, 2], [20.3, 29.0, 2], [23.3, 38.2, 2], [27.9, 39.1, 2], [30.0, 14.7, 4], [31.0, 13.6, 2], [37.2, 67.6, 2], [306.5, 436.0, 4], [560.1, 794.5, 2]], "BEB_cross_section_Å²": {"12 eV": 0.108, "15 eV": 1.31, "20 eV": 5.3, "30 eV": 11.3, "50 eV": 16.5, "70 eV": 17.7, "100 eV": 17.3, "200 eV": 13.8, "500 eV": 8.06, "1000 eV": 4.88}, "its_peak": {"eV": 76, "Å²": 17.7}, "BEB_rate_coefficient_for_Maxwellian_electrons_m³_per_s": {"kT = 2 eV": {"value": 1.9e-16, "with_the_methods'_highest_and_lowest_ionisation_energies": [1.8e-16, 2.1e-16]}, "kT = 3 eV": {"value": 2.1e-15, "with_the_methods'_highest_and_lowest_ionisation_energies": [2.1e-15, 2.3e-15]}, "kT = 5 eV": {"value": 1.8e-14, "with_the_methods'_highest_and_lowest_ionisation_energies": [1.8e-14, 1.8e-14]}, "kT = 10 eV": {"value": 1.1e-13, "with_the_methods'_highest_and_lowest_ionisation_energies": [1.1e-13, 1.1e-13]}}, "on_G₀W₀'s_levels": {"G₀W₀_levels_[binding_eV,kinetic_eV,electrons,make-up]": [[11.4, 51.4, 2, "60% O 2p"], [11.9, 47.5, 2, "45% O 2p, 25% Cl 3p"], [12.2, 24.9, 6, "97% Cl 3p"], [12.7, 24.1, 4, "94% Cl 3p"], [13.0, 28.5, 2, "64% Cl 3p"], [13.7, 31.0, 2, "40% C 2p, 29% H 1s"], [14.1, 30.2, 2, "42% C 2p, 27% H 1s"], [14.2, 30.1, 2, "48% Cl 3p, 25% C 2p"], [14.7, 23.0, 2, "62% Cl 3p"], [15.2, 34.2, 2, "28% C 2p, 27% Cl 3p"], [16.3, 32.3, 2, "28% Cl 3p, 22% O 2p"], [16.8, 29.1, 2, "53% C 2p, 22% H 1s"], [18.6, 27.9, 2, "25% Cl 3p"], [21.0, 39.0, 2, "32% C 2s, 29% H 1s"], [24.6, 40.3, 2, "51% C 2s, 25% H 1s"], [25.3, 14.9, 4, "86% Cl 3s"], [26.5, 14.1, 2, "74% Cl 3s"], [31.5, 66.8, 2, "63% O 2s"], [280.5, 435.5, 4, "99% C 1s", "DFT's"], [523.6, 793.8, 2, "100% O 1s", "DFT's"]], "BEB_cross_section_Å²": {"12 eV": 0.0484, "15 eV": 2.02, "20 eV": 6.68, "30 eV": 13.3, "50 eV": 18.8, "70 eV": 19.9, "100 eV": 19.3, "200 eV": 15.2, "500 eV": 8.82, "1000 eV": 5.32}, "its_peak": {"eV": 73, "Å²": 20.0}, "BEB_rate_coefficient_for_Maxwellian_electrons_m³_per_s": {"kT = 2 eV": 2.6e-16, "kT = 3 eV": 2.8e-15, "kT = 5 eV": 2.2e-14, "kT = 10 eV": 1.3e-13}, "agreement": "Its first level, at 11.37 eV, is 4% above ωB97M-V's vertical ionisation energy. Its peak is 12% above that on Hartree–Fock's levels, and its rate at kT = 3 eV is 33% above theirs."}, "in_ωB97M-V": {"dipole_moment_D": 1.87, "mean_polarisability_Å³": 14.8}, "atoms_in_ωB97X-D3(BJ)_Å": "Ge 0.000 0.000 0.000; Cl -0.533 0.011 -2.052; Cl -0.973 1.636 0.934; Cl 2.085 0.186 0.207; C -1.976 -3.207 1.459; C -1.849 -1.878 0.745; O -0.463 -1.500 0.747; H -1.621 -3.122 2.488; H -1.386 -3.971 0.950; H -3.022 -3.524 1.474; H -2.204 -1.958 -0.289; H -2.440 -1.107 1.252", "run_times": ["ωB97X-D3(BJ) relaxations of a neutral species, with its vibrations, and its single points in four functionals and with spin–orbit coupling, and its ions at that structure, its Hartree–Fock orbitals and its dipole in small fields, in PySCF (12 atoms): 1,102 s on 8 vCPUs (Intel Xeon).", "ωB97X-D3(BJ) single points of a neutral and its cation, with the neutral's Hartree–Fock orbitals and G0W0 levels, in PySCF (12 atoms): 220 s on 8 vCPUs (AMD EPYC)."]}